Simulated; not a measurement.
{"series": "infrared bands: abstraction by a radical, as the face changes (reaction: H(g) + Cl* → HCl(g); crystal: Si; cover of the other sites: Cl)", "what_changes": "the face", "about": "These values are gathered from the members' own records, and the series may have further members that aren't given here. A pair of members is compared in the methods that have both. The methods disagree on it if two put it in opposite orders, each by more than any stated margin, and it's otherwise too close to tell if one is within that margin. Signs are counted likewise. A percentage is null where the mean size is within the margin. Agreement between methods doesn't show that they're right.", "quantities": [{"quantity": "the harmonic wavenumber of the highest heavy-atom stretch of Hal on A, before the step, in cm⁻¹", "methods_and_checks": ["Plane-wave PAW DFT on slabs in VASP 6.6.1, with each method's force constants at its own minimum, for the atoms around the named group alone. In the quantity's name, M stands for an added group's central atom, A for one of the face's own atoms other than C, N, O or a chalcogen, and Hal for a halogen. A mean is over r²SCAN+rVV10's modes of that motion, by our code's assignment, whatever their phase or intensity, so neither it nor a highest mode need be where a member's band peaks. The other methods' modes are matched to those. Anharmonicity, which these values lack, lowers a stretch of H by about 4%, or more if it's hydrogen-bonded. Against 31 measured bands of groups on semiconductors, r²SCAN+rVV10's wavenumbers (with anharmonicity for stretches of H, and otherwise harmonic) are a median 0.6% off, or 12 cm⁻¹, with 12 too high. 30 are within 6%, and the worst is 7% off. Of 23 differences of 20 cm⁻¹ or more between like bands, 23 have the right sign, and their median error is 30%. That passed our marks, which were a median of 2.5%, nine in ten within 6%, four signs in five, and differences to 50%."], "members": [{"member": "(001)-2×1, at a surface Si atom", "note": "Here it's the highest heavy-atom stretch of Cl on Si.", "r²SCAN+rVV10": 549.0, "rev-vdW-DF2": 528.0, "PBEsol": 540.0}, {"member": "(110), at a surface Si atom", "note": "Here it's the highest heavy-atom stretch of Cl on Si.", "r²SCAN+rVV10": 555.0, "rev-vdW-DF2": 535.0, "PBEsol": 545.0}], "agreement": {"margin": 10.0, "all methods": {"on_each_member's_sign": {"agree": 2, "disagree": 0}, "on_each_pair's_order": {"agree": 0, "disagree": 0, "too_close_to_tell": 1}}, "rev-vdW-DF2 against r²SCAN+rVV10": {"on_each_member's_sign": {"agree": 2, "disagree": 0}, "on_each_pair's_order": {"agree": 0, "disagree": 0, "too_close_to_tell": 1}, "mean_difference": -20.5, "mean_absolute_difference_as_percent_of_the_mean_size": 3.7, "mean_absolute_difference_in_changes_between_members_as_percent_of_their_mean_size": null}, "PBEsol against r²SCAN+rVV10": {"on_each_member's_sign": {"agree": 2, "disagree": 0}, "on_each_pair's_order": {"agree": 0, "disagree": 0, "too_close_to_tell": 1}, "mean_difference": -9.5, "mean_absolute_difference_as_percent_of_the_mean_size": 1.7, "mean_absolute_difference_in_changes_between_members_as_percent_of_their_mean_size": null}}}]}